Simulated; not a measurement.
{"material": "amorphous SiO₂/largely crystalline HfO₂ with an oxide layer of 50% B and 50% Lu", "family": "dipole layers between amorphous silica and largely crystalline hafnia", "design": {"dopant": "B", "codopant": "Lu", "share": 50}, "added_cations_1e14_per_cm2": {"B": 3.63, "Lu": 3.63}, "method": "Learned potentials made this structure. NEP89 quenched the two films, and PET-MAD relaxed them, and then, with every mass set to 25 u, melted the middle of the stack at 5000 K, held it at 3200 K for 4.5 ps, cooled it to 1400 K in 9 ps and then to 100 K, and relaxed it. r²SCAN at 500 eV (PAW, Γ point, dipole correction) then relaxed it for up to 12 steps, towards 0.12 eV/Å. Atoms tagged 0 stayed where the potentials put them, and those tagged 2 moved as one body. The undoped stacks' and crystalline oxides' values were calculated beforehand in the DFT code, with the same PAW files. A threshold shift is the vacuum step of a blank, which is the same stack with a layer of HfO₂, less this stack's.", "check_against_measurements": "This method missed its check: for six elements, differences between mean shifts were 0.32 V off, where 0.25 was allowed and predicting no change gives 0.44. That supports a large change's direction, and not its size. The other quantities are unchecked. No measured shift was compared for B. No measured shift was compared for Lu.", "limits": "There is no silicon channel, gate metal or fixed charge, and the layer was put at the interface by hand. The potentials have no explicit long-range electrostatics. PET-MAD's energies favour large dipoles more than r²SCAN's do, so it probably exaggerates differences between layers. The slab's free faces can set its gap. The melt's height is fixed by an assumed volume for each oxide, which the added thickness mostly repeats.", "note": "This is one small glass. Its step scatters from glass to glass by 0.6 to 1.2 V, depending on the layer, so only the mean of many is a prediction. A state's shares are as the DFT code divides it among the atoms, and another division would give other shares.", "zero_of_the_shifts": "The blank only adds HfO₂ to HfO₂, which should shift nothing, yet its vacuum step lies 0.26 ± 0.05 V from that of the stack with no layer, for an unknown cause. So the zero of these shifts is unsure by about that much, and those from the blank were mostly more negative than the measured ones. This layer's mean shift is negative from the blank and positive from the stack with no layer, so the calculation doesn't show which way it moves a threshold.", "threshold_shift_of_all_cells_V": {"mean": -0.141, "standard_error": 0.079, "cells": 125, "mean_from_the_stack_with_no_layer": 0.133}, "r2SCAN": {"vacuum_step_hafnia_less_silica_eV": -2.844, "slab_gap_eV": 1.767, "highest_filled_state_shares": {"Si": 0.07, "O": 0.93, "Hf": 0.0, "B": 0.0, "Lu": 0.0}, "lowest_empty_state_shares": {"Si": 0.0, "O": 0.39, "Hf": 0.6, "B": 0.0, "Lu": 0.0}, "threshold_shift_V": 1.371, "largest_force_left_eV_per_angstrom": 0.141, "dopants": {"B": {"effective_coordination_number": 2.99, "oxygen_bond_angstrom": 1.371, "share_of_its_oxygens_on_Si": 0.18, "share_of_its_oxygens_on_Hf": 0.73}, "Lu": {"effective_coordination_number": 5.43, "oxygen_bond_angstrom": 2.22, "share_of_its_oxygens_on_Si": 0.53, "share_of_its_oxygens_on_Hf": 0.53}}, "Si_O_Si_bridges": 43, "oxygens_on_one_Si": 10, "O_O_bonds": 0}, "structure_from_the_learned_potentials": {"cell_angstrom": [10.5, 10.5, 29.0], "elements": "Si Si O O O O O Si O O Si O O O Si O O O Si O O Si Si O O O O Si O O O O Si O Si O Si O Si O O O O O Si O Si Si Si O O Si Si O O O O O O Si O O O O O Si O Si Si O Si O O O O Hf O Hf Hf Hf O O O O O O Hf Hf Hf O O O Hf Hf Hf O O O O O Hf O O O O Hf Hf O O Hf O Hf O O O Hf Hf O O O Hf Hf O O Hf O Hf Hf O Hf O Hf O O O O O O O O O O O O B O O O B B O Lu O O O B O Lu O Lu O Lu O O", "tags": "00011101010000001100100100011011000111101101111110000000010110110001011022212212211211211212211211212222111122221212121212111122212211111111222211111111111111111111", "positions_angstrom": [[7.484, 8.54, 6.388], [7.099, 0.85, 6.377], [1.597, 6.34, 6.046], [9.956, 0.986, 13.951], [5.716, 3.864, 12.395], [9.38, 9.157, 14.827], [4.735, 9.194, 9.055], [1.6, 7.975, 11.283], [6.748, 2.186, 5.51], [0.452, 0.557, 11.138], [2.865, 2.581, 6.513], [6.34, 3.605, 7.621], [8.898, 7.745, 6.435], [1.711, 3.65, 6.076], [1.023, 4.974, 6.688], [5.766, 0.5, 7.276], [3.862, 4.319, 10.056], [8.228, 4.482, 12.046], [5.43, 6.338, 6.152], [4.28, 2.982, 5.873], [8.755, 9.932, 12.16], [6.027, 9.98, 8.527], [9.657, 0.68, 8.207], [10.356, 2.868, 11.637], [5.428, 6.012, 7.767], [2.886, 7.628, 8.003], [1.308, 4.886, 8.29], [5.049, 2.529, 13.077], [1.692, 6.578, 10.47], [9.919, 5.189, 6.496], [6.628, 0.148, 9.87], [0.035, 4.73, 13.35], [6.574, 5.019, 8.404], [10.076, 2.051, 9.001], [5.82, 3.424, 6.08], [2.023, 2.381, 10.426], [8.859, 10.309, 13.758], [7.103, 2.531, 10.621], [2.392, 8.931, 14.179], [6.456, 7.503, 5.722], [4.574, 1.73, 9.897], [10.173, 5.126, 10.484], [7.07, 8.876, 7.936], [1.888, 8.032, 12.887], [6.882, 4.006, 11.274], [6.587, 4.974, 10.012], [9.839, 4.416, 11.924], [5.947, 1.386, 10.651], [9.832, 9.868, 10.94], [3.097, 2.569, 8.113], [2.08, 8.963, 5.917], [1.762, 10.338, 6.747], [2.645, 7.499, 6.398], [8.332, 1.097, 7.397], [2.472, 10.2, 8.191], [7.482, 9.965, 5.576], [10.321, 6.966, 8.446], [2.627, 8.913, 10.456], [4.007, 6.961, 5.709], [0.653, 5.892, 9.428], [4.06, 1.568, 16.991], [2.395, 1.121, 5.992], [9.368, 10.087, 9.394], [5.509, 1.196, 12.2], [0.201, 0.15, 7.076], [9.241, 6.435, 7.325], [7.943, 5.784, 8.017], [0.462, 2.022, 10.38], [3.154, 8.936, 8.925], [0.062, 8.452, 11.089], [3.431, 2.88, 9.651], [5.884, 4.93, 5.424], [5.514, 4.192, 21.559], [5.516, 7.692, 21.553], [8.042, 0.698, 21.754], [10.265, 7.663, 19.525], [8.039, 7.696, 21.75], [4.258, 0.692, 23.137], [5.341, 0.698, 19.462], [9.507, 4.194, 23.149], [2.788, 7.689, 21.744], [1.494, 8.826, 15.604], [1.001, 3.924, 17.795], [0.267, 0.705, 21.555], [7.409, 0.335, 14.243], [3.629, 7.592, 17.852], [4.259, 4.19, 23.142], [4.843, 7.899, 16.144], [2.406, 5.871, 17.873], [5.547, 2.444, 23.516], [3.525, 4.225, 18.052], [0.263, 4.192, 21.566], [9.508, 7.695, 23.138], [2.463, 9.271, 18.17], [7.92, 5.824, 17.784], [3.108, 2.438, 23.571], [6.64, 0.635, 18.029], [9.305, 5.906, 19.431], [0.299, 9.446, 23.5], [4.051, 9.607, 19.45], [1.676, 9.442, 22.032], [0.265, 7.691, 21.555], [2.792, 0.695, 21.746], [3.109, 9.44, 23.558], [9.506, 0.21, 17.586], [0.018, 0.594, 19.376], [5.108, 4.362, 19.41], [5.884, 2.211, 14.469], [8.358, 5.95, 23.57], [9.511, 0.696, 23.14], [5.518, 0.702, 21.557], [1.672, 2.442, 22.045], [1.558, 0.61, 17.852], [5.547, 9.443, 23.504], [4.175, 2.375, 19.552], [6.924, 5.944, 22.042], [2.609, 2.468, 18.143], [8.039, 4.195, 21.762], [8.446, 3.858, 18.424], [3.109, 5.945, 23.568], [5.199, 7.715, 19.48], [6.926, 9.446, 22.041], [1.342, 2.382, 19.844], [6.617, 9.423, 19.976], [7.843, 9.575, 18.256], [6.825, 2.66, 19.82], [4.256, 7.689, 23.132], [1.671, 5.939, 22.044], [8.36, 9.445, 23.568], [10.422, 4.154, 19.457], [0.298, 5.947, 23.516], [6.923, 2.446, 22.047], [1.015, 7.785, 17.969], [8.848, 7.773, 17.762], [6.176, 8.289, 17.763], [1.158, 2.378, 15.359], [6.607, 6.043, 19.722], [4.291, 5.884, 16.255], [6.049, 4.688, 17.534], [1.334, 9.468, 19.898], [8.36, 2.444, 23.576], [5.547, 5.943, 23.509], [0.299, 2.442, 23.519], [2.788, 4.191, 21.76], [6.298, 0.939, 14.72], [1.448, 5.979, 16.125], [1.315, 5.83, 19.74], [3.872, 8.341, 14.503], [5.574, 5.533, 16.54], [8.083, 2.85, 19.274], [5.51, 0.139, 15.536], [0.424, 0.365, 15.745], [6.521, 6.43, 16.085], [9.237, 5.534, 16.336], [9.228, 2.229, 19.751], [4.469, 0.436, 16.385], [4.065, 6.018, 19.707], [10.287, 7.516, 16.038], [3.855, 9.759, 16.741], [0.324, 4.331, 15.431], [2.151, 0.006, 13.922], [1.547, 1.89, 13.217], [9.262, 9.449, 19.779], [3.474, 2.637, 13.242]]}, "structure_after_r2SCAN": {"cell_angstrom": [10.5, 10.5, 29.0], "elements": "Si Si O O O O O Si O O Si O O O Si O O O Si O O Si Si O O O O Si O O O O Si O Si O Si O Si O O O O O Si O Si Si Si O O Si Si O O O O O O Si O O O O O Si O Si Si O Si O O O O Hf O Hf Hf Hf O O O O O O Hf Hf Hf O O O Hf Hf Hf O O O O O Hf O O O O Hf Hf O O Hf O Hf O O O Hf Hf O O O Hf Hf O O Hf O Hf Hf O Hf O Hf O O O O O O O O O O O O B O O O B B O Lu O O O B O Lu O Lu O Lu O O", "tags": "00011101010000001100100100011011000111101101111110000000010110110001011022212212211211211212211211212222111122221212121212111122212211111111222211111111111111111111", "positions_angstrom": [[7.484, 8.54, 6.388], [7.099, 0.85, 6.377], [1.597, 6.34, 6.046], [10.316, 1.18, 13.744], [5.759, 3.983, 12.399], [9.703, 9.285, 14.461], [4.735, 9.194, 9.055], [1.556, 7.887, 11.215], [6.748, 2.186, 5.51], [0.612, 0.517, 10.974], [2.865, 2.581, 6.513], [6.34, 3.605, 7.621], [8.898, 7.745, 6.435], [1.711, 3.65, 6.076], [1.023, 4.974, 6.688], [5.766, 0.5, 7.276], [4.086, 4.243, 10.044], [8.239, 4.421, 12.026], [5.43, 6.338, 6.152], [4.28, 2.982, 5.873], [8.84, 10.182, 12.022], [6.027, 9.98, 8.527], [9.657, 0.68, 8.207], [10.313, 2.803, 11.547], [5.428, 6.012, 7.767], [2.886, 7.628, 8.003], [1.308, 4.886, 8.29], [5.191, 2.635, 13.09], [1.638, 6.482, 10.462], [9.919, 5.189, 6.496], [6.639, 0.159, 9.868], [0.155, 4.783, 13.094], [6.574, 5.019, 8.404], [10.076, 2.051, 9.001], [5.82, 3.424, 6.08], [2.066, 2.46, 10.486], [9.127, 10.555, 13.574], [7.01, 2.611, 10.508], [2.627, 8.82, 13.863], [6.456, 7.503, 5.722], [4.479, 1.576, 9.971], [10.084, 5.049, 10.338], [7.07, 8.876, 7.936], [1.805, 7.864, 12.824], [6.865, 4.069, 11.219], [6.656, 5.094, 10.011], [9.826, 4.361, 11.785], [5.938, 1.4, 10.628], [9.911, 9.887, 10.842], [3.097, 2.569, 8.113], [2.08, 8.963, 5.917], [1.762, 10.338, 6.747], [2.645, 7.499, 6.398], [8.332, 1.097, 7.397], [2.472, 10.2, 8.191], [7.482, 9.965, 5.576], [10.321, 6.966, 8.446], [2.597, 8.848, 10.448], [4.007, 6.961, 5.709], [0.611, 5.858, 9.384], [4.355, 1.209, 16.732], [2.395, 1.121, 5.992], [9.378, 10.053, 9.337], [5.647, 1.286, 12.232], [0.201, 0.15, 7.076], [9.241, 6.435, 7.325], [7.943, 5.784, 8.017], [0.514, 2.034, 10.31], [3.154, 8.936, 8.925], [0.033, 8.435, 11.075], [3.524, 2.883, 9.631], [5.884, 4.93, 5.424], [5.6, 4.009, 20.922], [5.603, 7.51, 20.915], [8.128, 0.516, 21.116], [10.386, 7.526, 18.913], [8.125, 7.514, 21.113], [4.344, 0.509, 22.499], [5.373, 0.573, 18.745], [9.594, 4.012, 22.511], [2.874, 7.506, 21.106], [1.825, 8.739, 15.35], [1.109, 3.944, 17.276], [0.353, 0.522, 20.918], [7.825, 0.702, 14.251], [3.836, 7.314, 17.174], [4.345, 4.008, 22.505], [5.09, 7.595, 15.505], [2.525, 5.659, 17.402], [5.634, 2.262, 22.879], [3.673, 4.013, 17.333], [0.35, 4.01, 20.928], [9.594, 7.513, 22.5], [2.649, 9.001, 17.519], [8.055, 5.694, 17.193], [3.194, 2.256, 22.934], [6.834, 0.48, 17.443], [9.418, 5.769, 18.858], [0.386, 9.264, 22.862], [4.192, 9.365, 18.825], [1.762, 9.26, 21.395], [0.352, 7.508, 20.918], [2.878, 0.513, 21.109], [3.195, 9.258, 22.92], [9.704, 0.084, 17.057], [0.194, 0.424, 18.8], [5.215, 4.116, 18.737], [6.105, 2.382, 14.449], [8.444, 5.768, 22.933], [9.597, 0.514, 22.503], [5.605, 0.52, 20.92], [1.758, 2.26, 21.408], [1.796, 0.355, 17.366], [5.634, 9.261, 22.867], [4.295, 2.26, 19.008], [7.01, 5.762, 21.404], [2.629, 2.318, 17.317], [8.126, 4.013, 21.125], [8.577, 3.706, 17.821], [3.196, 5.763, 22.931], [5.353, 7.508, 18.831], [7.013, 9.264, 21.403], [1.426, 2.232, 19.152], [6.732, 9.209, 19.336], [7.994, 9.414, 17.683], [6.93, 2.511, 19.172], [4.343, 7.507, 22.494], [1.758, 5.757, 21.407], [8.447, 9.263, 22.931], [10.479, 3.997, 18.886], [0.384, 5.764, 22.879], [7.01, 2.264, 21.41], [1.191, 7.507, 17.41], [9.047, 7.651, 17.139], [6.403, 8.026, 17.129], [1.694, 2.226, 15.433], [6.734, 5.867, 19.114], [4.572, 5.616, 15.452], [6.232, 4.5, 16.905], [1.448, 9.218, 19.273], [8.446, 2.262, 22.938], [5.634, 5.761, 22.871], [0.386, 2.26, 22.882], [2.874, 4.009, 21.122], [6.564, 1.098, 14.538], [1.687, 5.837, 15.545], [1.429, 5.662, 19.23], [4.114, 8.213, 13.922], [5.825, 5.278, 15.826], [8.195, 2.679, 18.645], [5.709, 0.102, 14.962], [0.726, 0.224, 15.415], [6.802, 6.193, 15.425], [9.485, 5.399, 15.854], [9.323, 2.049, 19.138], [4.736, 0.183, 15.907], [4.166, 5.796, 19.047], [10.534, 7.334, 15.442], [4.165, 9.48, 16.164], [0.553, 4.159, 15.064], [2.378, -0.114, 13.576], [1.864, 1.753, 12.792], [9.374, 9.296, 19.211], [3.618, 2.663, 13.302]]}, "run_times": ["melt and quench of 2 cells with the learned potential PET-MAD, 64 runs (164 atoms): 3,859 to 5,714 s each on 4 vCPUs (AMD EPYC, Intel Xeon).", "r²SCAN relaxation, 127 runs (164 atoms): 118 to 786 s each on 16 vCPUs (AMD EPYC, Intel Xeon).", "HSE06 single point, 4 runs (164 atoms): 453 to 815 s each on 16 vCPUs (AMD EPYC, Intel Xeon)."]}